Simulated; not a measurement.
{"material": "amorphous Tb₀.₈B₀.₂O₁.₅ on 4H-SiC", "family": "amorphous insulators on GaN and silicon carbide", "design": {"channel": "4H-SiC", "host": "Tb", "guest": "B", "share": 0.2, "nitrogen": 0}, "what": "one cell of amorphous Tb₀.₈B₀.₂O₁.₅", "formula": "Tb32B8O60", "method": "Quenched from the melt with the learned potential PET-MAD, which also gave the vibrations, and relaxed with its cell in r²SCAN (our DFT code). The gap with vibrations is from one snapshot, so its difference from the gap at rest is noisy. A gap is at Γ. It passes over one filled level for every 20 anions, and up to as many empty ones that are spread over fewer than ten atoms. The optical permittivity is from r²SCAN in VASP.", "check_against_measurements": {"summary": "Barriers for holes were compared with 18 photoemission values from three groups, mostly of simple oxides on GaN. A change of insulator within one group's values was 0.63 eV off, against 1.03 eV for predicting no change, but among the metal oxides alone it was hardly better than predicting no change. Barriers for electrons failed the same check (1.6 eV off, no better than no change), and oxynitrides, the interface's own dipole and the other properties are unchecked.", "properties": {"barrier for holes": {"bar": "missed, with an error in a change of 0.63 eV, where 0.5 was allowed and predicting no change gives 1.03", "least_change_taken_as_resolved": "0.65 eV"}}, "failed": {"barrier for electrons": "an error in a change of 1.63 eV, against a bar of 0.50 and 1.60 for predicting no change"}}, "known_limit": "Against 12 measured cases on GaN and SiC, ten of this method's conduction edges were within about 0.8 eV, as often high as low. MgO's was about 3 eV too low, and that of an oxide of Al and Ti 1.5 eV too high. So a change in the barrier for electrons between insulators was no better than predicting none. Where our DFT code holds a lanthanide's 4f shell in the core, it uses pslibrary's PAW files with an added f projector. That projector was set by agreement with VASP, so a repeat in VASP isn't wholly independent.", "caveats": ["The learned potential treated Tb as Y. DFT has Tb with its 4f shell in the core, so the edges leave out any 4f levels.", "By our own rule, a cell is partly crystallised if its cations' strongest Bragg peak is over half a perfect crystal's. Glassy ones have 0.15 to 0.4 of it, and some lie between.", "The hybrid's gaps of these glasses can miss those of real films by about 2 eV either way. Silica's is 9.9 eV against a measured 8.9 (Afanas'ev and Stesmans, 2000), and MgO's barriers on GaN are 2.3 eV for holes and 0.1 for electrons, against a measured 1.2 and 2.8 (Supardan and colleagues, 2019)."], "quench_ps": 14.4, "partly_crystallised": false, "density_g_cm3": 7.356, "optical_permittivity_zz": 3.665, "gap_ev": {"r2scan": 4.182, "hse06": 5.205, "dielectric_dependent_pbe0": 6.149, "dielectric_dependent_pbe0_with_vibrations": 5.851}, "cations": {"B": {"anions_around": 3.0, "median_bond_angstrom": 1.381}, "Tb": {"anions_around": 6.531, "median_bond_angstrom": 2.317}}, "largest_force_left_ev_angstrom": 0.043, "structure_from_learned_potential": {"lattice_angstrom": [[11.211, 0.0, 0.0], [0.0, 11.211, 0.0], [0.0, 0.0, 11.211]], "sites_fractional": [["O", 0.8968, 0.798, 0.0098], ["Tb", 0.033, 0.182, 0.937], ["Tb", 0.4806, 0.1191, 0.6353], ["Tb", 0.9748, 0.1854, 0.5354], ["O", 0.2029, 0.7737, 0.8636], ["O", 0.4148, 0.2774, 0.747], ["O", 0.3345, 0.5378, 0.3269], ["Tb", 0.9982, 0.4862, 0.4343], ["B", 0.5393, 0.7253, 0.5731], ["Tb", 0.8086, 0.6389, 0.6664], ["O", 0.5839, 0.8847, 0.8986], ["O", 0.0186, 0.8825, 0.2147], ["Tb", 0.0659, 0.7987, 0.467], ["Tb", 0.3538, 0.4259, 0.1615], ["O", 0.1098, 0.1587, 0.6793], ["O", 0.4901, 0.4683, 0.556], ["O", 0.7905, 0.5714, 0.1081], ["O", 0.075, 0.0088, 0.4672], ["Tb", 0.6161, 0.6896, 0.2425], ["O", 0.3612, 0.6031, 0.0766], ["Tb", 0.8876, 0.2643, 0.2288], ["B", 0.6471, 0.9881, 0.8732], ["O", 0.3068, 0.3685, 0.5281], ["O", 0.1508, 0.7183, 0.0925], ["O", 0.1916, 0.53, 0.7429], ["Tb", 0.0082, 0.8241, 0.8246], ["O", 0.9161, 0.2934, 0.8321], ["Tb", 0.361, 0.1812, 0.904], ["O", 0.5389, 0.7077, 0.4504], ["Tb", 0.6776, 0.3944, 0.4913], ["O", 0.264, 0.78, 0.4295], ["O", 0.7972, 0.9446, 0.3408], ["Tb", 0.0802, 0.0543, 0.2803], ["O", 0.8247, 0.5153, 0.5199], ["O", 0.4307, 0.6225, 0.8793], ["O", 0.6395, 0.7374, 0.6374], ["O", 0.4452, 0.3611, 0.9876], ["Tb", 0.5008, 0.9411, 0.1134], ["O", 0.729, 0.146, 0.1879], ["O", 0.4269, 0.7451, 0.6243], ["O", 0.4592, 0.2873, 0.234], ["Tb", 0.7575, 0.1984, 0.7845], ["Tb", 0.8362, 0.9608, 0.1209], ["O", 0.8324, 0.0942, 0.6357], ["Tb", 0.2092, 0.6007, 0.9396], ["O", 0.1693, 0.4347, 0.1114], ["B", 0.4287, 0.3646, 0.5268], ["O", 0.3438, 0.0493, 0.503], ["O", 0.2533, 0.0525, 0.2016], ["B", 0.7824, 0.5086, 0.2156], ["O", 0.5904, 0.9889, 0.5227], ["O", 0.8564, 0.8097, 0.4963], ["Tb", 0.5482, 0.4238, 0.8195], ["O", 0.6718, 0.8437, 0.1256], ["O", 0.7858, 0.2494, 0.4167], ["O", 0.8191, 0.81, 0.7714], ["O", 0.0831, 0.85, 0.6514], ["O", 0.4931, 0.2644, 0.4862], ["O", 0.62, 0.0443, 0.7649], ["Tb", 0.7441, 0.9245, 0.6301], ["O", 0.6607, 0.328, 0.6805], ["O", 0.444, 0.7957, 0.2452], ["O", 0.1129, 0.6103, 0.5639], ["O", 0.0718, 0.6458, 0.3298], ["O", 0.5658, 0.6413, 0.046], ["Tb", 0.8506, 0.4491, 0.9289], ["Tb", 0.1929, 0.3315, 0.6947], ["Tb", 0.3632, 0.1585, 0.3351], ["Tb", 0.3915, 0.8301, 0.8231], ["O", 0.3561, 0.019, 0.7591], ["B", 0.0589, 0.4361, 0.0643], ["Tb", 0.2661, 0.6961, 0.2481], ["O", 0.1934, 0.2714, 0.8947], ["B", 0.819, 0.8285, 0.3792], ["O", 0.9966, 0.6198, 0.7464], ["Tb", 0.1741, 0.9061, 0.0493], ["O", 0.0222, 0.5372, 0.0018], ["O", 0.978, 0.344, 0.0651], ["B", 0.4568, 0.6232, 0.0002], ["Tb", 0.4352, 0.8842, 0.4238], ["O", 0.8077, 0.7354, 0.3018], ["Tb", 0.6751, 0.0928, 0.3713], ["O", 0.6885, 0.3329, 0.9355], ["O", 0.6754, 0.4896, 0.2721], ["O", 0.8889, 0.4662, 0.2618], ["O", 0.7278, 0.5665, 0.8307], ["O", 0.5014, 0.0343, 0.2965], ["O", 0.5017, 0.1104, 0.0161], ["Tb", 0.5902, 0.2543, 0.0897], ["O", 0.7437, 0.0304, 0.9354], ["O", 0.0318, 0.2364, 0.3469], ["O", 0.3561, 0.8916, 0.0027], ["Tb", 0.3269, 0.5917, 0.5141], ["Tb", 0.9673, 0.6856, 0.1646], ["B", 0.0982, 0.5873, 0.6851], ["O", 0.0729, 0.9918, 0.9093], ["Tb", 0.1955, 0.0024, 0.6322], ["O", 0.9689, 0.1118, 0.1225], ["O", 0.044, 0.3641, 0.5725], ["Tb", 0.7187, 0.7402, 0.9479]]}, "structure_after_r2scan": {"lattice_angstrom": [[11.612, -0.109, 0.575], [-0.109, 11.045, 0.06], [0.575, 0.06, 10.822]], "sites_fractional": [["O", 0.8842, 0.7929, 0.0107], ["Tb", 0.0533, 0.188, 0.9242], ["Tb", 0.4869, 0.1188, 0.6754], ["Tb", 0.0126, 0.1836, 0.5517], ["O", 0.2259, 0.8012, 0.819], ["O", 0.3945, 0.2821, 0.746], ["O", 0.3715, 0.5585, 0.2995], ["Tb", 0.0091, 0.4662, 0.4083], ["B", 0.5553, 0.7119, 0.566], ["Tb", 0.8357, 0.6422, 0.6437], ["O", 0.5873, 0.869, 0.9148], ["O", 0.1607, 0.9062, 0.2356], ["Tb", 0.0814, 0.8047, 0.4422], ["Tb", 0.3163, 0.4224, 0.1701], ["O", 0.1308, 0.1697, 0.7121], ["O", 0.497, 0.461, 0.5597], ["O", 0.7769, 0.5727, 0.1039], ["O", 0.158, 0.0925, 0.437], ["Tb", 0.5605, 0.6512, 0.2372], ["O", 0.3227, 0.5927, 0.0536], ["Tb", 0.8592, 0.2487, 0.2316], ["B", 0.6527, 0.9719, 0.8807], ["O", 0.3293, 0.36, 0.5072], ["O", 0.1275, 0.7356, 0.0471], ["O", 0.1986, 0.5612, 0.6782], ["Tb", 0.9895, 0.825, 0.8245], ["O", 0.9212, 0.287, 0.8231], ["Tb", 0.3442, 0.2089, 0.9354], ["O", 0.5427, 0.6916, 0.4414], ["Tb", 0.6814, 0.3945, 0.5036], ["O", 0.2654, 0.7609, 0.4474], ["O", 0.7772, 0.9555, 0.3809], ["Tb", 0.1042, 0.0997, 0.2428], ["O", 0.8404, 0.4892, 0.5211], ["O", 0.4229, 0.6128, 0.8569], ["O", 0.6553, 0.71, 0.6173], ["O", 0.4464, 0.3689, 0.0025], ["Tb", 0.5034, 0.936, 0.119], ["O", 0.7009, 0.1249, 0.1853], ["O", 0.4476, 0.7431, 0.6263], ["O", 0.3969, 0.2679, 0.238], ["Tb", 0.761, 0.1895, 0.7999], ["Tb", 0.8118, 0.9508, 0.1313], ["O", 0.8466, 0.0947, 0.6369], ["Tb", 0.1965, 0.6096, 0.9008], ["O", 0.1262, 0.4062, 0.173], ["B", 0.444, 0.3555, 0.5292], ["O", 0.3549, 0.033, 0.5622], ["O", 0.1959, 0.1252, 0.0559], ["B", 0.7718, 0.5066, 0.2151], ["O", 0.5801, 0.9747, 0.5444], ["O", 0.8712, 0.802, 0.4879], ["Tb", 0.5716, 0.4342, 0.8402], ["O", 0.6571, 0.8158, 0.1459], ["O", 0.7468, 0.2456, 0.4065], ["O", 0.813, 0.8091, 0.768], ["O", 0.0596, 0.8819, 0.6305], ["O", 0.5045, 0.2494, 0.4962], ["O", 0.6297, 0.0291, 0.7724], ["Tb", 0.7496, 0.928, 0.6136], ["O", 0.6473, 0.3043, 0.7], ["O", 0.4346, 0.7989, 0.2563], ["O", 0.0411, 0.6244, 0.5601], ["O", 0.0858, 0.6421, 0.3059], ["O", 0.5335, 0.6134, 0.0309], ["Tb", 0.8665, 0.4453, 0.9248], ["Tb", 0.2144, 0.3471, 0.6948], ["Tb", 0.3385, 0.1667, 0.4076], ["Tb", 0.4176, 0.8272, 0.8223], ["O", 0.3537, 0.0235, 0.82], ["B", 0.0512, 0.4146, 0.0848], ["Tb", 0.2638, 0.7287, 0.2143], ["O", 0.1885, 0.3424, 0.9002], ["B", 0.8472, 0.8569, 0.3784], ["O", 0.0142, 0.6156, 0.7792], ["Tb", 0.1954, 0.9224, 0.0101], ["O", 0.0357, 0.5189, 0.0154], ["O", 0.9697, 0.3255, 0.0643], ["B", 0.4292, 0.6074, 0.983], ["Tb", 0.4289, 0.8776, 0.4463], ["O", 0.9024, 0.823, 0.2686], ["Tb", 0.6365, 0.0938, 0.3838], ["O", 0.6954, 0.3342, 0.957], ["O", 0.6686, 0.4777, 0.2829], ["O", 0.8773, 0.4737, 0.252], ["O", 0.743, 0.5565, 0.8239], ["O", 0.4689, 0.0368, 0.3125], ["O", 0.4921, 0.1139, 0.0146], ["Tb", 0.5655, 0.252, 0.1112], ["O", 0.7399, 0.0148, 0.9437], ["O", 0.9933, 0.2452, 0.3535], ["O", 0.3631, 0.8437, 0.0295], ["Tb", 0.3489, 0.5902, 0.503], ["Tb", 0.9691, 0.6692, 0.151], ["B", 0.0859, 0.5985, 0.6685], ["O", 0.0704, 0.9902, 0.8826], ["Tb", 0.2012, 0.9886, 0.694], ["O", 0.9507, 0.088, 0.1419], ["O", 0.0813, 0.3669, 0.5565], ["Tb", 0.7166, 0.7229, 0.9536]]}, "run_times": ["r²SCAN and HSE06 on the channel's crystal in our DFT code (8 atoms): 8 s on 16 vCPUs (Intel Xeon).", "melt, quench and vibrations of the glass with PET-MAD, 6 runs (100 atoms): 1,141 to 2,041 s each on 4 vCPUs (AMD EPYC, Intel Xeon).", "r²SCAN relaxation of the glass in our DFT code, 6 runs (100 atoms): 145 to 652 s each on 16 vCPUs (AMD EPYC).", "levels of the glass in our DFT code, once with HSE06 and twice with dielectric-dependent PBE0, 6 runs (100 atoms): 186 to 471 s each on 16 vCPUs (AMD EPYC, Intel Xeon).", "melt and quench of the insulator on the channel with PET-MAD, 10 runs (280 atoms): 829 to 5,136 s each on 16 vCPUs (AMD EPYC, Intel Xeon).", "r²SCAN relaxation of the stack in our DFT code, 10 runs (376 atoms): 219 to 445 s each on 16 vCPUs (AMD EPYC)."]}